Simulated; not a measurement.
{"formula": "Al4GeS4", "space_group": "Pa-3", "property": "vacancy", "of": {"defect": "S vacancy", "site": ["S", "24d", 0.0883, 0.7492, 0.159], "charge": 0}, "method": {"name": "r²SCAN supercell, relaxed in a fixed cell", "program": "dft", "known_error": "In 25 pure metals the vacancy's energy was 0.3 eV from the measured one on average and up to 1.1 eV off, and five vacancies other than O's in compounds with a gap were 0.2 to 1.1 eV too low; no alloy or metallic compound was checked, and of magnetic compounds only two oxides, whose O vacancies were 0.3 and 0.9 eV too high."}, "notes": ["It is in a supercell of 72 atoms that repeats every 11.5 Å.", "In the compound the chemical potential of S is at most its element's, and wherever it is lower, the vacancy costs less by as much.", "Only the neutral defect was calculated, though in a crystal with a gap a charged one may cost less.", "An element's sites are numbered in the order in which the structure lists them.", "The remaining notes are on the crystal's structure and ground state.", "The gap in r²SCAN is typically 20 to 30% too narrow, by our tests."], "values": {"formation_energy_with_its_atom_put_in_its_element_eV": 3.67, "the_same_with_no_atom_moved_eV": 4.31, "element_as": "orthorhombic S₈ (space group Fddd)", "change_of_net_moment_muB": 0.0}, "structure": {"cell": {"a": 11.526}, "sites": [["Al", "8c", 0.2213, 0.2213, 0.2213], ["Al", "24d", 0.0384, 0.5691, 0.7227], ["Ge", "8c", 0.0982, 0.0982, 0.0982], ["S", "8c", 0.4158, 0.4158, 0.4158], ["S", "24d", 0.0883, 0.7492, 0.159]], "relaxed_in": "r²SCAN", "starting_structure": "a guess, made by putting other elements into another crystal's structure, and relaxing or resizing it with learned potentials"}, "ground_state": {"method": "r²SCAN", "program": "dft", "energy_above_hull_meV_per_atom": 0, "magnetic_order": "none"}, "notes_on_the_results": {"notes": ["Of the sites that DFT relaxed, the cheapest is S2.", "Relaxing moves the nearest atoms: 3 Al by 0.22 to 0.36 Å inwards. The distances that shorten by 0.4 Å or more, to under 3.6 Å, are 1 Al–Al from 3.51 to 2.85 Å, 1 Al–Al from 3.68 to 3.16 Å and 1 Al–Al from 3.90 to 3.40 Å.", "The crystal's gap in r²SCAN is 3.17 eV, and the vacancy leaves 2.0 empty states in it, about 2.3 eV above the valence band. Its filled levels lie up to about 0.1 eV above the valence band, so any electrons that it frees lie there or lower.", "A learned potential (PET-OMat) gave DFT its first guesses, and found no other low minimum by pushing the atoms around this vacancy. From the undistorted crystal, DFT reached the same energy. Also relaxed: S1, 0.05 eV higher (its largest move is Al's 0.31 Å and its shortest new contact is Al–Al at 3.14 Å)."]}, "run_times": {"this_property": ["The learned potential PET-OMat, relaxations of a supercell with a vacancy (71 atoms, 2 defect positions): 33 s on 16 vCPUs (AMD EPYC).", "r²SCAN relaxation in a fixed cell, 3 runs (71 atoms, 4 k-points): from 38 s (6 steps) to 80 s (7 steps) on 4 vCPUs, summing to 2.7 min.", "r²SCAN relaxation in a fixed cell (71 atoms, 4 k-points, 8 steps): 25 s on 16 vCPUs (Intel Xeon).", "r²SCAN relaxation in a fixed cell (72 atoms, 4 k-points, 5 steps): 4 s on one H100 GPU.", "r²SCAN single point, 14 runs: from 18 s (71 atoms, 4 k-points) to 4.6 min (71 atoms, 4 k-points, spin-polarised) on 4 vCPUs, summing to 15 min.", "Together these used 87 vCPU-minutes and 4 s of an H100.", "Its runs, timed or not, include those on the perfect crystal, but not any shared ones behind its element's energy."]}}